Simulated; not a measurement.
{"formula": "K3EuSi3O8(OH)2", "space_group": "Pnma", "property": "electric field gradients and quadrupole couplings", "method": {"name": "r²SCAN", "program": "dft", "known_error": "In our tests on 74 crystals, none a known magnet or with a U, 83 quadrupole couplings lay typically 10% from the measured ones, but small ones can be far off, and in four salts with nearly degenerate d orbitals Fe's Mössbauer splittings were mostly 1.6 to 3 times too large."}, "notes": ["The gradients are for atoms at rest. Vzz is the tensor's principal value of largest size. A coupling is the size of eQVzz/h, for the isotope's tabulated quadrupole moment Q (Stone, IAEA, INDC(NDS)-0833, 2021). A site's number counts its element's sites in the structure's order.", "Spin–orbit coupling is left out, which can move the gradients at and beside Eu. In our tests it moved some heavy elements' by next to nothing, and Bi's in Bi₂Se₃ by over half.", "The gradients are those of the magnetic state, whose order, uneven filling of the orbitals or slight distortion can give a site a gradient or an asymmetry that the structure's symmetry forbids. Where it makes a site's atoms differ, the largest is given. An NQR line leaves out the hyperfine field of that order, which would split it.", "Our tests had no ²H. Where water or a CH₃, NH₃ or NH₄ group turns, a measured coupling is an average, and can be far smaller.", "The remaining notes are on the crystal's structure and ground state.", "r²SCAN puts Eu's filled 4f levels too high, which narrows the gap of a compound of divalent Eu or closes it, and its volume can be 5% too small. It also binds trivalent Eu too weakly, by about 0.6 eV for each Eu atom beyond its usual error, in our test against measurement.", "Beside the open 4f shell of trivalent Ce, Eu or Yb, the gap in r²SCAN usually opens at the 4f levels, and was 4 to 8 times too narrow in our tests on five oxides.", "r²SCAN can choose the wrong magnetic order, or give one to a crystal that really has none."], "caution": "Some of these results are doubtful; see the notes after them.", "structure": {"cell": {"a": 13.238, "b": 13.584, "c": 5.932}, "sites": [["K", "4c", 0.1259, 0.25, 0.0723], ["K", "8d", 0.1368, 0.0184, 0.4165], ["Eu", "4c", 0.4574, 0.25, 0.9202], ["H", "8d", 0.0733, 0.0619, 0.8902], ["Si", "4c", 0.2486, 0.25, 0.5743], ["Si", "8d", 0.0982, 0.6006, 0.9155], ["O", "4c", 0.1283, 0.25, 0.5583], ["O", "4c", 0.2925, 0.25, 0.8253], ["O", "8d", 0.0317, 0.6274, 0.1357], ["O", "8d", 0.0411, 0.6246, 0.6835], ["O", "8d", 0.1324, 0.0178, 0.9185], ["O", "8d", 0.2102, 0.6536, 0.9295]], "relaxed_in": "r²SCAN", "starting_structure": "a calculated one from the Materials Project"}, "values": {"sites": {"K1": {"Vzz_1e21_V_per_m2": -2.58, "asymmetry": 0.94, "Vzz_axis": "towards a neighbouring O", "isotope": "39K", "quadrupole_coupling_size_MHz": 3.77, "highest_NQR_line_MHz": 2.14}, "K2": {"Vzz_1e21_V_per_m2": -1.65, "asymmetry": 0.76, "Vzz_axis": "towards a neighbouring O", "isotope": "39K", "quadrupole_coupling_size_MHz": 2.4, "highest_NQR_line_MHz": 1.31}, "Eu": {"Vzz_1e21_V_per_m2": null}, "H": {"Vzz_1e21_V_per_m2": 2.68, "asymmetry": 0.07, "isotope": "2H", "quadrupole_coupling_size_MHz": 0.185, "highest_NQR_line_MHz": 0.142}, "Si1": {"Vzz_1e21_V_per_m2": -3.34, "asymmetry": 0.86}, "Si2": {"Vzz_1e21_V_per_m2": -2.71, "asymmetry": 0.82}, "O1": {"Vzz_1e21_V_per_m2": 3.96, "asymmetry": 0.08, "isotope": "17O", "quadrupole_coupling_size_MHz": 2.45, "highest_NQR_line_MHz": 0.734}, "O2": {"Vzz_1e21_V_per_m2": 3.83, "asymmetry": 0.26, "isotope": "17O", "quadrupole_coupling_size_MHz": 2.37, "highest_NQR_line_MHz": 0.702}, "O3": {"Vzz_1e21_V_per_m2": 3.98, "asymmetry": 0.48, "isotope": "17O", "quadrupole_coupling_size_MHz": 2.46, "highest_NQR_line_MHz": 0.71}, "O4": {"Vzz_1e21_V_per_m2": 4.14, "asymmetry": 0.15, "isotope": "17O", "quadrupole_coupling_size_MHz": 2.57, "highest_NQR_line_MHz": 0.766}, "O5": {"Vzz_1e21_V_per_m2": 9.47, "asymmetry": 0.69, "isotope": "17O", "quadrupole_coupling_size_MHz": 5.86, "highest_NQR_line_MHz": 1.63}, "O6": {"Vzz_1e21_V_per_m2": 7.31, "asymmetry": 0.44, "isotope": "17O", "quadrupole_coupling_size_MHz": 4.52, "highest_NQR_line_MHz": 1.31}}}, "ground_state": {"method": "r²SCAN", "program": "dft", "energy_above_hull_meV_per_atom": 0, "magnetic_order": "ferromagnetic", "kind_of_order_is_decided_in_this_method": false}, "notes_on_the_results": {"notes": ["In 10²¹ V/m², Vzz comes out as −8.12 (asymmetry 0.83) at Eu. That isn't given as a value, since the f shell isn't half full, and this calculation can't be relied on for which of its orbitals are filled.", "Where the asymmetry is near 1, Vzz's sign and axis say little.", "The remaining notes are on the crystal's structure and ground state.", "Its Eu has a moment of about 6 μB, which marks it as trivalent, or nearly so. The real trivalent ion has no moment in its ground state, since its orbital moment, which is left out here, cancels its spin. r²SCAN also puts its one empty majority-spin 4f level at or just above the Fermi level, which closes any real gap or makes it far too narrow.", "The magnetic order is undecided, since the lowest states are too close to rank with confidence."]}, "run_times": {"this_property": ["r²SCAN single point with electric field gradients (76 atoms, 40 k-points, spin-polarised): 3.5 min on 16 vCPUs (AMD EPYC)."]}}